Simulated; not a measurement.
{"formula": "RbNa2NiO2", "space_group": "I4/mmm", "property": "relaxed structure and formation energy", "method": {"name": "r²SCAN", "program": "dft", "known_error": "On oxides and halides in our tests, it missed measured formation enthalpies by 0.07 eV per atom and volumes by 1% on average. Its competing phases and elements may have used any of our builds. Put on one zero, their energies agreed within 0.13 meV per atom in nine of ten, but about one magnetic run in fifty ended in another state."}, "notes": ["A learned potential took the relaxation's first steps, and DFT finished it. No distortion of lower symmetry was looked for, except any that an order of spins or orbitals brings, so the crystal may be unstable against one.", "The hull is built from a list of measured and predicted phases of these elements, in the same method. Most of those were relaxed by a learned potential and then loosely by DFT, which in a few left the potential's cell as it was.", "In our tests the cohesive energies of 22 transition metals missed by 0.4 eV per atom on average, and a compound carries its elements' errors in proportion.", "Our list of phases has no other structure of this formula, so none was compared.", "Its gap is called direct or indirect in the zone of the magnetic cell, which is twice as large as the crystal's primitive cell and folds its bands.", "r²SCAN can choose the wrong magnetic order, or give one to a crystal that really has none."], "caution": "Some of these results are doubtful; see the notes after them.", "structure": {"cell": {"a": 4.619, "c": 9.465}, "sites": [["Rb", "2a", 0, 0, 0], ["Na", "4d", 0, 0.5, 0.25], ["Ni", "2b", 0, 0, 0.5], ["O", "4e", 0, 0, 0.3139]], "relaxed_in": "r²SCAN", "before_relaxation": {"source": "a calculated one from the Materials Project", "space_group": "I4/mmm", "cell": {"a": 4.647, "c": 9.711}, "sites": [["Rb", "2a", 0, 0, 0], ["Na", "4d", 0, 0.5, 0.25], ["Ni", "2b", 0, 0, 0.5], ["O", "4e", 0, 0, 0.3171]]}}, "values": {"formation_energy_eV_per_atom": -1.199, "energy_above_hull_meV_per_atom": 21, "cohesive_energy_eV_per_atom": 3.4, "band_gap_eV": 0.81, "gap_is_direct": false, "least_direct_gap_eV": 0.91, "density_g_per_cm3": 3.65, "volume_Å3_per_atom": 16.83, "magnetic_order": "antiferromagnetic", "kind_of_order_is_decided_in_this_method": false, "net_moment_μB_per_formula_unit": 0.0, "dimensions_of_bonding": 3, "is_polar": false, "nearest_neighbours_Å": {"Ni–O": 1.76, "Na–O": 2.39, "Rb–O": 2.97}, "neighbours": {"Rb": "2 O at 2.97 Å (180° apart) [8 more O at 3.71 Å]", "Na": "4 O at 2.39 Å [NaO₄, with angles of 94 and 151°]", "Ni": "2 O at 1.76 Å (180° apart)", "O": "1 Ni at 1.76 Å, 4 Na at 2.39 Å and 1 Rb at 2.97 Å [ONiNa₄Rb octahedron, angles 75 to 105°]"}, "shortest_distances_of_other_pairs_Å": {"Rb–Ni": 3.27, "Na–Na": 3.27, "Rb–Na": 3.31, "Na–Ni": 3.31}, "lowest_mixture_of_other_formulas": [{"formula": "Na2O", "space_group": "Fm-3m", "share_of_atoms": 0.5, "formation_energy_eV_per_atom": -1.356, "structure_is_from": "the Materials Project"}, {"formula": "Rb2NiO2", "space_group": "I4/mmm", "share_of_atoms": 0.417, "formation_energy_eV_per_atom": -1.299, "structure_is_from": "the Materials Project"}, {"formula": "Ni", "share_of_atoms": 0.083}], "energy_above_that_mixture_meV_per_atom": 21}, "notes_on_the_results": {"notes": ["Through its 4 O, Na shares edges with 4 Na, and corners with 4 Na (Na–O–Na 151°). That count leaves out Rb and Ni.", "The formation energy is relative to bcc Rb, bcc Na, ferromagnetic fcc Ni and O₂ molecules.", "The relaxed crystal is itself among the listed phases, one from the Materials Project, and the Materials Project or the COD lists a sample in its space group.", "The magnetic order is undecided, since the lowest states are too close to rank with confidence.", "The gap depends on the order: in r²SCAN and on the same k-points, another state, with a net moment of 1.0 μB per formula unit, has a gap that is 0.10 eV narrower.", "In its magnetic order, a distortion strains the crystal by up to 0.3% and shifts atoms by up to 0.03 Å, which is averaged out in the structure that is given.", "Without a U, the gap in r²SCAN of a compound with moments on an open d shell can be several times too narrow."]}, "run_times": {"relaxation_and_ground_state": ["r²SCAN single point, 7 runs (spin-polarised): from 12 s (6 atoms, 5×5×5 k-mesh) to 28 s (6 atoms, 864 k-points) on 4 vCPUs (AMD EPYC), summing to 1.8 min.", "r²SCAN relaxation (6 atoms, 400 k-points, spin-polarised, 6 steps): 37 s on 16 vCPUs (AMD EPYC).", "r²SCAN single point (6 atoms, 400 k-points, light settings): 6 s on 4 vCPUs (AMD EPYC).", "r²SCAN single point, 5 runs (12 atoms, spin-polarised): from 10 s (256 k-points, light settings) to 14 s (192 k-points) on 16 vCPUs (AMD EPYC), summing to 59 s.", "r²SCAN relaxation (12 atoms, 98 k-points, spin-polarised, 6 steps): 11 s on 16 vCPUs (AMD EPYC).", "r²SCAN single point with band energies, 2 runs (12 atoms, 192 k-points, spin-polarised): 11 s (bands at 15 k-points) and 18 s (bands at 183 k-points) on 16 vCPUs (AMD EPYC).", "Together these used 44 vCPU-minutes."]}}